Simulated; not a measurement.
{"formula": "La3N2Cl", "space_group": "P6_3/mmc", "property": "electric field gradients and quadrupole couplings", "method": {"name": "r²SCAN", "program": "dft", "known_error": "In our tests on 74 crystals, 83 quadrupole couplings of various elements lay typically 10% from the measured ones, and within 25% four times in five, though small ones can be far off."}, "notes": ["The gradients are for atoms at rest. Vzz is the tensor's principal value of largest size. A coupling is the size of eQVzz/h, for the isotope's tabulated quadrupole moment Q (Stone, IAEA, INDC(NDS)-0833, 2021). A site's number counts its element's sites in the structure's order."], "caution": "Some of these results are doubtful; see the notes after them.", "structure": {"cell": {"a": 3.772, "c": 20.507}, "sites": [["La", "2a", 0, 0, 0], ["La", "4f", "1/3", "2/3", 0.1383], ["N", "4f", "1/3", "2/3", 0.5815], ["Cl", "2b", 0, 0, 0.25]], "relaxed_in": "r²SCAN", "starting_structure": "a guess, made by putting other elements into another crystal's structure, and relaxing or resizing it with learned potentials"}, "values": {"sites": {"La1": {"Vzz_1e21_V_per_m2": -1.37, "asymmetry": 0.0, "isotope": "139La", "quadrupole_coupling_size_MHz": 6.81, "highest_NQR_line_MHz": 1.46}, "La2": {"Vzz_1e21_V_per_m2": 4.79, "asymmetry": 0.0, "isotope": "139La", "quadrupole_coupling_size_MHz": 23.8, "highest_NQR_line_MHz": 5.11}, "N": {"Vzz_1e21_V_per_m2": 0.85, "asymmetry": 0.0, "isotope": "14N", "quadrupole_coupling_size_MHz": 0.422, "highest_NQR_line_MHz": 0.316}, "Cl": {"Vzz_1e21_V_per_m2": 2.63, "asymmetry": 0.0, "Vzz_axis": "along c", "isotope": "35Cl", "quadrupole_coupling_size_MHz": 5.19, "highest_NQR_line_MHz": 2.59}}}, "ground_state": {"method": "r²SCAN", "program": "dft", "energy_above_hull_meV_per_atom": 0, "magnetic_order": "none"}, "notes_on_the_results": {"notes": ["By Löwdin's projections, Cl's p orbital along the axis of Vzz holds 1.77 electrons, and the two across it 1.83 each on average. These counts move charge from anions to cations, so they compare only between sites with like neighbours, and to about 0.03 electron. In our tests an imbalance of under 0.2 electron followed the gradient poorly.", "At La1, La2 and N, a coarser mesh of k-points may change the gradient by up to a quarter, or by 0.04 × 10²¹ V/m² where it is small."]}, "run_times": {"this_property": ["r²SCAN single point with electric field gradients (12 atoms, 1,156 k-points): 5 s on 16 vCPUs (AMD EPYC).", "r²SCAN single point with electric field gradients (12 atoms, 507 k-points): 38 s on 4 vCPUs (Intel Xeon).", "r²SCAN single point (12 atoms, 507 k-points): 37 s on 4 vCPUs (Intel Xeon).", "Together these used 6.3 vCPU-minutes."]}}